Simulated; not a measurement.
{"property": "capture of carriers at a defect's level", "host": "α-Al₂O₃", "formula": "Al2O3", "space_group": "R-3c", "defect": "N on a site of O next to Zn on a site of Al", "symbol": "N_O–Zn_Al", "level": "(-1/-2)", "method": "Every value is calculated by DFT, and not measured, in our plane-wave PAW DFT code. Each is under its method's name: the screened hybrid HSE06; DD-r²SCAN, which is r²SCAN with a share of 1/ε∞ = 0.322 of unscreened exact exchange; the middle-range hybrid HISS; or plain r²SCAN, whose gap is too narrow. The cell has 190 sites, on r²SCAN's lattice, with one mean-value k-point and smooth cutoffs centred on 510 eV (HSE06 and HISS) and 540 eV (DD-r²SCAN and r²SCAN). Each charge's start came from a search of many sites, shapes and spins in r²SCAN and HSE06, on an earlier build. HSE06 relaxed those starts. To find two states that a downhill path joins, one charge's structure is then given the other charge and relaxed. Each method relaxed both states at those spins, and followed each along the line through the minima, with closed shells kept unpolarised. Lower electronic states were searched for at both minima's structures, and not at the other points. The points take a looser SCF tolerance than the default, which moved a test's energy by under 0.2 meV. Where the carrier leaves its orbital on the defect, the difference of the two curves is extended as a straight line. Levels have Kumagai and Oba's correction (Phys. Rev. B 89, 195205), and count from that method's own band edges. The ions beyond the cell are added, as a second vibration that a point charge displaces, to the relaxation energies, Huang–Rhys factors, light, barriers and cross-sections. Cross-sections follow Alkauskas, Yan and Van de Walle (Phys. Rev. B 90, 075202), on each method's anharmonic curves. All take HSE06's electron–phonon coupling with the bands within 26 meV of the edge, uncorrected for the cell's charge, and a point charge's Sommerfeld factor at HSE06's harmonic mean mass. That analysis is by our own code. There is no spin–orbit coupling, dispersion term, vibrational entropy or narrowing of the gap by vibrations.", "lab_check": {"result": "This kind missed most of the marks that were set before it was compared with measurements. Only its levels passed. The figures are HSE06's, mostly for Si, Ge and GaN, and no gate oxide or silicon nitride was checked.", "levels": "Passed in HSE06 and DD-r²SCAN, and missed in the other two. 55 of 57 were found, and missed by 0.13 eV on average (10% of the gap), and by up to 0.67. DD-r²SCAN's missed by 0.13, HISS's by 0.18 and r²SCAN's by 0.28. Differences within a host missed by 0.14 eV, which is 90% of their mean size, though those over 0.2 eV had the right sign in 93% of pairs. The only three in oxides (Ga₂O₃ and ZnO) were all about 0.4 eV too shallow (34 to 71% of their depth). HSE06's gaps of GaN and AlN are 8% too narrow, and the other hybrids' 5 to 16% too wide. Oxides' gaps may be further off.", "relaxation_energies": "Missed. 20 were too large by 0.17 eV on average (53% of the measured mean), as an offset and not a factor, and the other hybrids' were larger still. In GaN about 0.07 eV of that comes from how the measured ones are defined. Changes within a host were good to 28%, and those over 0.1 eV had the right sign in 96% of pairs. Ten phonon energies were 37% too low, largely as they leave out the ions beyond the cell.", "light": "Missed. All 16 energies were too low, by 0.45 eV on average (17%; DD-r²SCAN's missed by 12% and HISS's by 11%) and by up to 1.3 in ZnO, though changes over 0.2 eV within a host all had the right sign. Ten widths in GaN were within 11% on average, but their order was unreliable.", "cross_sections": "Missed badly. 30 of 44 got a value. The 16 that release under three times their relaxation energy were off by a median factor of 10, and by up to 10⁵. The other 14 were off by a median factor of about 6,000, and by up to 10¹⁰ or more, nearly all too low, as were all 7 at attractive centres.", "barriers": "Missed. The cross-sections' own had a value for only 11, which missed by 0.02 eV on average, or as much as their size. Of the 16 classical barriers on the curves, 8 were under 0.1 eV, and the rest were 0.12 to 2.3 eV. So a high barrier or a small cross-section here doesn't show that the real capture is slow."}, "known_error": "A random sample, of 69 levels of 25 defects, was repeated in HSE06 in a cell about twice as large, at one k-point. In gaps over 2 eV the levels moved by 0.3% of the gap on average, the relaxation energies by 1.5% of their mean and the barriers by 5% of theirs. In narrower gaps those were 1.3%, 7% and 27%, the last mostly in a few cases. Cross-sections typically moved under twofold, but at worst by over 10⁵ (in Ge). By the later, fuller set of those repeats, about one in nine distances between the minima, and one in seven Huang–Rhys factors, moved by 10% or more. Searching 26 crossings in all coordinates changed their barriers by about 20% of their mean, and lowered 5 by over 0.1 eV. In a small cell, VASP's HSE06 repeated 172 sums of the two relaxation energies to 0.3% of their mean in the wider gaps, and to 0.5% in the narrower. In one more it ended in another electronic state, and was 55% higher. A barrier that rests on an extended curve is rough. Searching 61 defects again, with three times the random moves, found a lower state at 7 of their 183 stable charges (4%).", "definitions": "Q is the mass-weighted distance along the straight line from the higher charge's minimum (x = 0) to the lower's (x = 1). A charge's relaxation energy is its energy at the other's structure above its own minimum. Its phonon energy is from the cell's curvature along Q about that minimum, and its Huang–Rhys factor counts the phonons in its relaxation. A barrier on the curves is the least classical energy at which the two states meet, with the carrier at its band's edge. Tunnelling or a crossing off the line can make a real activation energy far lower, and a repulsive centre's field adds to it. Marcus's is (released − λ)²/4λ, for the mean relaxation energy λ, where the two are within twofold. A capture is inverted if it releases more than the final charge's relaxation energy. Light's energies are vertical ones, between the level and that band's edge. They're given where they lie in the gap and both charges keep the carrier on the defect, and don't show that it glows. A width is at half height, for a Gaussian. It takes one vibration along the line for all those in the cell, and so is narrower than they would give wherever soft and stiff ones both take part. A cross-section is for direct capture by many phonons alone, into one final structure, and is the coefficient over √(3kT/m), with the density-of-states mass. It leaves out capture through excited or hydrogen-like states, other vibrations, Auger capture and light, so a real one can be far larger. The carrier is taken to be in its band, though many oxides trap holes by themselves. A host's atom between the sites, with an empty site beside it, has sometimes just swung aside by about 1 Å, with its bonds whole. A small v is a vacancy.", "notes_with_values_in_HSE06_unless_they_name_another_method": ["Some of these results are doubtful; see the notes after them."], "band_gap_eV": {"HSE06": 8.11, "DD-r²SCAN": 10.15, "HISS": 9.45, "r²SCAN": 7.15}, "level_above_valence_band_eV": {"HSE06": 3.93, "DD-r²SCAN": 5.12, "HISS": 4.63, "r²SCAN": 3.25}, "distance_between_the_minima_u½Å": {"HSE06": 1.51, "DD-r²SCAN": 1.6, "HISS": 1.64, "r²SCAN": 1.38}, "longest_move_of_an_atom_Å": {"HSE06": 0.11, "DD-r²SCAN": 0.12, "HISS": 0.12, "r²SCAN": 0.1}, "part_of_each_relaxation_energy_from_ions_beyond_the_cell_eV": 0.39, "states": [{"charge": -1, "net_spin_μB": 1, "structure_in_HSE06": "One Zn lies on a 6-fold site of Al, with 5 O at 1.94 to 2.19 Å and 1 N at 2.20 Å. Those two atoms are 2.20 Å apart.", "relaxation_energy_eV": {"HSE06": 1.29, "DD-r²SCAN": 1.42, "HISS": 1.43, "r²SCAN": 1.17}, "phonon_energy_meV": {"HSE06": 57, "DD-r²SCAN": 58, "HISS": 57, "r²SCAN": 59}, "Huang_Rhys_factor": {"HSE06": 19.0, "DD-r²SCAN": 21.0, "HISS": 22.0, "r²SCAN": 17.0}}, {"charge": -2, "net_spin_μB": 0, "structure_in_HSE06": "One Zn lies on a 6-fold site of Al, with 5 O at 1.97 to 2.24 Å and 1 N at 2.01 Å. Those two atoms are 2.01 Å apart.", "relaxation_energy_eV": {"HSE06": 1.37, "DD-r²SCAN": 1.48, "HISS": 1.49, "r²SCAN": 1.27}, "phonon_energy_meV": {"HSE06": 61, "DD-r²SCAN": 61, "HISS": 60, "r²SCAN": 63}, "Huang_Rhys_factor": {"HSE06": 20.0, "DD-r²SCAN": 21.0, "HISS": 22.0, "r²SCAN": 17.0}}], "electron_capture": {"reaction": "N_O–Zn_Al(-1) + e⁻ → N_O–Zn_Al(-2)", "centre": "repulsive", "energy_released_eV": {"HSE06": 4.18, "DD-r²SCAN": 5.03, "HISS": 4.82, "r²SCAN": 3.9}, "Marcus's_barrier_eV": {"HSE06": 1.53, "DD-r²SCAN": 2.21, "HISS": 1.93, "r²SCAN": 1.48}, "emitted_light_eV": {"HSE06": 2.81, "DD-r²SCAN": 3.55, "HISS": 3.33, "r²SCAN": 2.63}, "its_width_at_0_K_eV": {"HSE06": 0.75, "DD-r²SCAN": 0.77, "HISS": 0.77, "r²SCAN": 0.74}, "absorbed_light_that_frees_the_carrier_eV": {"HSE06": 5.47, "DD-r²SCAN": 6.45, "HISS": 6.25, "r²SCAN": 5.07}, "doubts_on_the_cross_section": "In HSE06 the capture releases over three times its relaxation energy, where one vibration gives far too little, and other routes usually take over.", "direct_multiphonon_cross_section_at_300_K_cm²": {"HSE06": "under 1e-24", "DD-r²SCAN": "under 1e-24", "HISS": "under 1e-24", "r²SCAN": "under 1e-24"}, "in_HSE06": {"coupling_eV_per_u½Å": 0.01, "coupling_taken_at": "N_O–Zn_Al(-2)", "Sommerfeld_factor_at_300_K": 0.011}}, "hole_capture": {"reaction": "N_O–Zn_Al(-2) + h⁺ → N_O–Zn_Al(-1)", "centre": "attractive", "energy_released_eV": {"HSE06": 3.93, "DD-r²SCAN": 5.12, "HISS": 4.63, "r²SCAN": 3.25}, "barrier_rests_on_an_extended_curve_in": "DD-r²SCAN", "barrier_on_the_curves_eV": {"DD-r²SCAN": "over 2.5"}, "Marcus's_barrier_eV": {"HSE06": 1.28, "DD-r²SCAN": 2.32, "HISS": 1.72, "r²SCAN": 0.85}, "emitted_light_eV": {"HSE06": 2.65, "DD-r²SCAN": 3.7, "HISS": 3.2, "r²SCAN": 2.08}, "its_width_at_0_K_eV": {"HSE06": 0.71, "DD-r²SCAN": 0.74, "HISS": 0.74, "r²SCAN": 0.68}, "absorbed_light_that_frees_the_carrier_eV": {"HSE06": 5.3, "DD-r²SCAN": 6.6, "HISS": 6.12, "r²SCAN": 4.52}, "doubts_on_the_cross_section": "In HSE06 the capture releases over three times its relaxation energy, where one vibration gives far too little, and other routes usually take over. An attractive centre often captures much faster through its hydrogen-like states.", "direct_multiphonon_cross_section_at_300_K_cm²": {"HSE06": "under 1e-24", "DD-r²SCAN": "under 1e-24", "HISS": "under 1e-24", "r²SCAN": 1e-22}, "in_HSE06": {"coupling_eV_per_u½Å": 0.0024, "coupling_taken_at": "N_O–Zn_Al(-1)", "Sommerfeld_factor_at_300_K": 31.0}}, "agreement_between_methods": {"the_level_lies": {"in the gap's lower half": "HSE06, HISS and r²SCAN", "in the gap's upper half": "DD-r²SCAN"}, "the_lower_barrier_on_the_curves_is": {"the electron's": "HSE06, DD-r²SCAN and HISS", "neither, within 0.05 eV or both too high": "r²SCAN"}, "the_electron's_capture_is": {"inverted": "HSE06, DD-r²SCAN, HISS and r²SCAN"}, "the_hole's_capture_is": {"inverted": "HSE06, DD-r²SCAN, HISS and r²SCAN"}, "range_of_λ_among_the_hybrids_as_percent_of_its_mean": 9}, "atoms_in_HSE06": {"orbital_that_takes_the_carrier": "By Löwdin's projections at x = 0.5 and one k-point, which can make like atoms differ, it has 71% on N1 (mostly p) and 6% on Zn1 (mostly d), and 0% on the half of the atoms that is furthest from the defect.", "bonds_and_near_distances_that_change_most_Å_from_-1_to_-2": ["N1–Zn1 2.201 → 2.012", "Al2–O7 1.968 → 2.074", "Al1–O6 1.933 → 2.033", "Al3–N1 1.943 → 1.861", "Al2–N1 1.877 → 1.797", "O4–Zn1 2.158 → 2.235"], "columns": "atom | place at x = 0, in Å from the defect's middle | move to x = 1, in Å | moments at x = 0 and 1, in μB | Bader charges likewise", "nearest_atoms": ["N1 | -0.39 -0.67 0.78 | 0.02 0.07 -0.06 | 0.68 0.00 | -1.68 -2.29", "Zn1 | 0.39 0.67 -0.78 | -0.07 -0.07 0.04 | 0.06 0.00 | 1.38 1.33", "Al1 | -2.08 -0.70 1.55 | 0.09 0.01 -0.06 | 0.03 0.00 | 2.57 2.56", "Al2 | 0.37 -2.08 -0.19 | -0.02 0.07 0.07 | 0.03 0.00 | 2.57 2.56", "O1 | 1.36 2.17 -1.52 | -0.02 -0.03 0.01 | 0.00 0.00 | -1.64 -1.65", "O2 | 1.15 -0.95 -1.54 | 0.03 -0.02 -0.02 | 0.01 0.00 | -1.64 -1.66", "Al3 | 0.34 0.70 1.95 | -0.01 -0.04 -0.05 | 0.02 0.00 | 2.58 2.57", "O3 | -1.43 0.79 -1.49 | -0.04 0.04 -0.06 | 0.03 0.00 | -1.63 -1.66", "O4 | 1.89 0.73 0.76 | 0.04 0.01 0.04 | 0.00 0.00 | -1.68 -1.69", "O5 | -0.43 2.00 0.76 | -0.01 0.06 0.01 | 0.02 0.00 | -1.67 -1.69", "O6 | -3.50 -0.69 2.86 | 0.01 0.00 -0.01 | 0.00 0.00 | -1.73 -1.73", "O7 | 1.08 -3.38 -1.49 | 0.00 -0.01 0.00 | 0.00 0.00 | -1.72 -1.72"]}, "curves_in_HSE06": {"columns": "x | Q in u½Å | the cell's energy in eV above its own minimum, of N_O–Zn_Al(-1) | of N_O–Zn_Al(-2). Brackets mark a point that the curve leaves out, as one charge's electrons are changing their state there or before it, and a dash one that wasn't obtained.", "points": ["-1.70 | -2.58 | 2.602 | 6.692", "-1.25 | -1.89 | 1.401 | 4.706", "-0.82 | -1.24 | 0.600 | 3.120", "-0.40 | -0.60 | 0.140 | 1.866", "0.00 | 0.00 | 0.000 | 0.974", "0.25 | 0.38 | 0.056 | 0.554", "0.50 | 0.76 | 0.223 | 0.249", "0.75 | 1.14 | 0.502 | 0.063", "1.00 | 1.51 | 0.891 | 0.000", "1.37 | 2.08 | 1.674 | 0.146", "1.75 | 2.65 | 2.709 | 0.609", "2.13 | 3.23 | 3.968 | 1.412", "2.52 | 3.81 | (5.501) | 2.616"]}, "host_crystal": {"primitive_cell_Å": ["-4.7596 0.0000 0.0000", "2.3798 -4.1219 0.0000", "-2.3798 1.3740 4.3321"], "supercell_matrix": [[-2, -3, -1], [0, 2, -1], [3, 0, -1]], "nearest_image_Å": 12.7, "means_over_directions_in_r²SCAN": {"optical_permittivity": 3.1, "static_permittivity": 10.1, "mean_longitudinal_optical_phonon_meV": 108}, "masses_of_one_band_and_valley_in_HSE06": {"electron": {"density_of_states": 0.38, "harmonic_mean": 0.38}, "hole": {"density_of_states": 2.1, "harmonic_mean": 0.9}}}, "notes_on_the_results": {"notes_with_values_in_HSE06_unless_they_name_another_method": ["This N_O–Zn_Al(-2) lies 0.17 eV above the lowest that was found at that charge, and so is metastable. The level between the two charges' lowest states is at 3.76 eV from the valence band's edge.", "In the search for starts this pair at -2 lay above its separated parts at every Fermi level, so there it isn't bound, and would last only while they can't move."]}, "run_times": ["HSE06 relaxation and search for lower electronic states in our DFT code, 4 runs (190 atoms): 19 to 26 s each on one H100.", "HSE06 in our DFT code: both charges' relaxations, the points of both curves, and the searches for lower electronic states (190 atoms): 158 s on one H100.", "HSE06 relaxation of the perfect supercell, and band edges in the primitive cell, in our DFT code (190 atoms): 22 s on one H200.", "HSE06 electron–phonon couplings with the band edges in our DFT code (190 atoms): 113 s on one H100.", "DD-r²SCAN in our DFT code: both charges' relaxations, the points of both curves, and the searches for lower electronic states (190 atoms): 200 s on one H100.", "DD-r²SCAN relaxation of the perfect supercell, and band edges in the primitive cell, in our DFT code (190 atoms): 14 s on one H200.", "HISS in our DFT code: both charges' relaxations, the points of both curves, and the searches for lower electronic states (190 atoms): 249 s on one H100.", "HISS relaxation of the perfect supercell, and band edges in the primitive cell, in our DFT code (190 atoms): 28 s on one H200.", "r²SCAN in our DFT code: both charges' relaxations, the points of both curves, and the searches for lower electronic states (190 atoms): 686 s on 32 vCPUs (Intel Xeon 6975P-C).", "r²SCAN relaxation of the perfect supercell, and band edges in the primitive cell, in our DFT code (190 atoms): 12 s on 32 vCPUs (AMD EPYC)."]}